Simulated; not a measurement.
{"material": "amorphous In₆₆Sn₂₀Mg₁₄ oxide", "nominal_atomic_percent": {"In": 26.09, "Mg": 5.53, "O": 60.47, "Sn": 7.91}, "how_its_cells_were_made": "The learned potential PET-MAD-S 1.6 cooled 6 melts of about 100 atoms (starting temperature 3000 to 4100 K) at 66 to 91 K/ps, with its pressure corrected to DFT's, to 45% of their starting temperature, and then to 300 K in a few ps. VASP, in r²SCAN+rVV10 without spin, then relaxed each glass's atoms and volume at 0 K. Springs kept the hot anions from pairing. So fast a quench leaves more disorder than a real glass has, and the composition may really crystallise or unmix.", "cell": "Number 3 of 6. One cell's values scatter about the glass's.", "atoms_in_the_cell": {"In": 26, "Mg": 6, "O": 61, "Sn": 8}, "structure": {"method": "A learned potential's quench, last relaxed in r²SCAN+rVV10 by our DFT code.", "cubic_cell_side_angstrom": 10.96, "positions_angstrom": {"In": [[0.01, 7.85, 10.65], [7.61, 9.18, 4.76], [6.41, 1.06, 6.16], [3.55, 1.58, 1.81], [5.41, 3.22, 3.94], [2.29, 6.28, 7.83], [3.35, 9.96, 0.3], [1.2, 3.17, 7.82], [4.58, 4.18, 7.14], [6.13, 10.92, 2.29], [8.97, 1.86, 4.02], [8.04, 3.91, 6.77], [2.73, 6.48, 4.18], [4.02, 1.28, 8.81], [5.69, 6.65, 5.34], [10.82, 7.55, 3.09], [8.14, 7.93, 1.29], [6.89, 10.81, 9.73], [10.32, 4.76, 1.61], [7.75, 8.01, 8.27], [10.49, 7.01, 6.25], [9.22, 2.53, 9.67], [1.15, 2.17, 0.07], [10.87, 4.21, 5.09], [1.67, 9.77, 7.8], [4.81, 9.2, 7.65]], "Mg": [[7.2, 2.61, 1.05], [4.64, 3.74, 10.21], [8.06, 5.53, 3.87], [5.27, 5.57, 1.75], [9.97, 10.6, 9.69], [10.38, 5.46, 8.95]], "O": [[4.08, 5.49, 10.75], [0.68, 6.11, 4.44], [0.67, 6.63, 1.39], [8.64, 4.42, 8.79], [3.71, 5.77, 5.91], [3.29, 10.27, 9.12], [6.14, 8.83, 9.41], [6.19, 4.2, 0.42], [10.32, 8.93, 1.55], [0.38, 5.14, 7.23], [4.04, 10.39, 2.46], [2.18, 0.26, 4.39], [1.99, 0.46, 1.01], [9.11, 6.69, 10.66], [6.51, 6.24, 9.08], [9.78, 3.72, 3.34], [0.55, 9.47, 9.58], [2.41, 1.44, 7.39], [1.69, 3.43, 5.72], [3.35, 5.72, 2.36], [3.33, 2.34, 10.66], [9.14, 6.37, 2.46], [5.7, 10.58, 4.56], [5.65, 0.17, 7.89], [7.91, 1.94, 7.52], [10.28, 1.04, 0.25], [8.81, 3.91, 0.5], [7.21, 2.66, 4.9], [5.32, 10.87, 0.26], [6.49, 8.35, 6.58], [4.34, 7.84, 4.2], [2.92, 4.34, 8.37], [0.21, 3.51, 9.63], [6.4, 6.91, 0.75], [3.35, 2.67, 3.57], [10.01, 2.34, 5.84], [4.67, 2.38, 5.85], [8.29, 0.08, 5.41], [8.06, 1.23, 2.23], [5.29, 2.91, 8.61], [7.76, 9.58, 2.6], [8.48, 9.82, 0.0], [1.34, 7.88, 6.9], [10.52, 1.23, 8.55], [7.53, 1.65, 10.38], [3.98, 7.41, 8.39], [6.11, 5.06, 3.45], [5.58, 2.04, 2.17], [6.32, 4.97, 6.43], [9.97, 8.59, 4.77], [9.58, 7.19, 8.09], [1.28, 4.01, 1.15], [3.44, 7.92, 0.3], [10.38, 0.31, 3.35], [7.3, 7.28, 4.22], [3.37, 9.83, 6.3], [0.19, 10.57, 6.45], [1.71, 8.7, 3.81], [1.2, 6.29, 9.81], [8.56, 10.17, 8.26], [9.11, 5.32, 5.59]], "Sn": [[7.62, 5.26, 10.42], [2.3, 5.79, 0.62], [5.01, 7.24, 10.13], [3.72, 9.71, 4.31], [9.44, 0.66, 6.99], [0.46, 10.1, 4.57], [9.39, 10.78, 1.61], [2.77, 1.87, 5.37]]}}, "density": {"method": "The volume that VASP's r²SCAN+rVV10 gave after the learned potential's quench.", "known_error": "It was 4% from the measured density (root mean square) in 45 oxide glasses and dense films.", "g_per_cm3": 6.38}, "thermal_conductivity": {"method": "Calculated by the harmonic theory of Allen and Feldman, in r²SCAN+rVV10 without spin, by our plane-wave PAW DFT code. That relaxed the cell's atoms again at its volume, to 0.003 eV/Å, and found its force constants by perturbation theory, at 500 eV and Γ. They were interpolated to 4×4×4 wavevectors, with the long-ranged forces of the Born charges. A mode's diffusivity sums its couplings to the others by the heat flux, and we gave that sum's delta function a Gaussian's standard deviation of 1 meV, which is four spacings of the lower half of the modes. The modes have Bose–Einstein statistics, and the structure is frozen at every temperature. Anharmonicity, the long free paths of sound waves, any electrons' heat and a film's interfaces are left out.", "known_error": "It usually reads low, and it failed its check on films. For about 55 bulk oxide glasses at room temperature, it gave a median 0.8 of the measured value, and 0.65 to 1.1 for eight in ten. About a quarter of those were measured as diffusivities, which we multiplied by our own heat capacities. For 19 oxide and nitride films the median was 0.8 too, but that range was 0.5 to 1.6, and it predicted the changes between one laboratory's films no better than assuming none. In–Zn and In–Ga–Zn oxides read 0.45 to 0.75, and no oxide of Hf or Zr could be checked. Other temperatures are nearly unchecked, and the cold values can be much lower still, as Si₃N₄'s was at 100 K.", "at_300_k_w_per_m_k": 0.787, "along_x_y_and_z_at_300_k_w_per_m_k": [0.813, 0.762, 0.786], "by_temperature_w_per_m_k": {"100 K": 0.424, "150 K": 0.567, "200 K": 0.668, "250 K": 0.738, "300 K": 0.787, "400 K": 0.846, "500 K": 0.877, "600 K": 0.896}}, "dielectric_response": {"method": "Perturbation theory in r²SCAN+rVV10 by our DFT code, on a shifted 2×2×2 mesh, with the ions' part from the harmonic modes at Γ. One soft mode can dominate that part in a cell.", "known_error": "These weren't themselves checked against measurements. In 356 oxide cells both constants were a median 2% above those of a method in VASP, whose static constant erred by about 25% against measured oxides. That one was 1.6 to 1.8 times too high for five of nine films with much La or Zr, and only 0.4 to 0.6 of the four highest measured constants, those of Nb₂O₅, SrTa₂O₆, LaLuO₃ and a bismuth borate.", "electronic_dielectric_constant": 4.24, "static_dielectric_constant": 14.7, "mean_born_charges_e": {"In": 3.23, "Mg": 2.07, "O": -2.1, "Sn": 3.97}}, "run_times": ["r²SCAN+rVV10 relaxation, perturbation theory with a field and Allen–Feldman sums in our DFT code (101 atoms): 679 s on 16 vCPUs (AMD EPYC)."]}